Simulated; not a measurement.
{"formula": "RbAcCoO4", "space_group": "P2_1/m", "property": "relaxed structure and formation energy", "method": {"name": "r²SCAN+U (U = 2.3 eV on Co)", "program": "dft", "known_error": "On oxides and halides with a U in our tests, it missed measured formation enthalpies by 0.03 eV per atom and volumes by 1% on average."}, "notes": ["A learned potential took the relaxation's first steps, and DFT finished it. No distortion of lower symmetry was looked for, except any that an order of spins or orbitals brings, so the crystal may be unstable against one.", "The values with spin–orbit coupling rest on a further run, with no atom moved and the spins started along c. All the others leave it out.", "The hull is built from a list of measured and predicted phases of these elements, in the same method. Most of those were relaxed by a learned potential and then loosely by DFT, which in a few left the potential's cell as it was.", "The energies of the metals with a U, and of O₂, F₂ and Cl₂, each have a shift that is fitted to measured formation enthalpies.", "A label such as O1 counts that element's sites, in the structure's order.", "The formation energy is relative to bcc Rb, Co's fitted energy, fcc Ac and O₂'s fitted energy.", "Our list of phases has no other structure of this formula, so none was compared.", "Actinium has no stable isotope, so this crystal is radioactive.", "Its gap is called direct or indirect in the zone of the magnetic cell, which is twice as large as the crystal's primitive cell and folds its bands.", "In our tests on oxides, the gap in r²SCAN with a U missed measured ones by 0.5 eV on average, and was about as often too wide as too narrow.", "r²SCAN+U can choose the wrong magnetic order, or give one to a crystal that really has none."], "structure": {"cell": {"a": 6.177, "b": 5.762, "c": 7.77, "beta": 104.97}, "sites": [["Rb", "2e", 0.2154, 0.25, 0.4293], ["Co", "2e", 0.7302, 0.25, 0.8208], ["Ac", "2e", 0.2649, 0.25, 0.9393], ["O", "2e", 0.9063, 0.25, 0.0458], ["O", "2e", 0.9191, 0.25, 0.683], ["O", "4f", 0.4578, 0.5094, 0.1933]], "relaxed_in": "r²SCAN+U (U = 2.3 eV on Co)", "before_relaxation": {"source": "a calculated one from the Alexandria database", "space_group": "P2_1/m", "cell": {"a": 6.195, "b": 5.846, "c": 7.896, "beta": 104.17}, "sites": [["Rb", "2e", 0.2085, 0.25, 0.4237], ["Co", "2e", 0.736, 0.25, 0.8254], ["Ac", "2e", 0.2682, 0.25, 0.9409], ["O", "2e", 0.9106, 0.25, 0.0461], ["O", "2e", 0.9273, 0.25, 0.6886], ["O", "4f", 0.4526, 0.5113, 0.1881]]}}, "values": {"formation_energy_eV_per_atom": -2.101, "energy_above_hull_meV_per_atom": 91, "band_gap_eV": 1.88, "gap_is_direct": false, "least_direct_gap_eV": 1.89, "density_g_per_cm3": 5.41, "volume_Å3_per_atom": 19.08, "magnetic_order": "antiferromagnetic", "kind_of_order_is_decided_in_this_method": true, "net_moment_μB_per_formula_unit": 0.0, "formation_energy_with_spin_orbit_eV_per_atom": -2.1, "band_gap_with_spin_orbit_eV": 1.87, "dimensions_of_bonding": 3, "is_polar": false, "nearest_neighbours_Å": {"Co–O": 1.78, "Ac–O": 2.52, "Rb–O": 3.02}, "neighbours": {"Rb": "8 O at 3.02 to 3.40 Å", "Co": "4 O (1 at 1.78, 2 at 1.79 and 1 at 1.81 Å) [CoO₄ tetrahedron, angles 101 to 119°]", "Ac": "8 O (6 at 2.52 to 2.61 and 2 at 3.08 Å)", "O1": "1 Co at 1.81 Å, 3 Ac (1 at 2.56 and 2 at 3.08 Å) and 1 Rb at 3.10 Å", "O2": "1 Co at 1.78 Å, 1 Ac at 2.52 Å and 3 Rb (1 at 3.02 and 2 at 3.06 Å)", "O3": "1 Co at 1.79 Å, 2 Ac at 2.52 and 2.61 Å and 2 Rb at 3.04 and 3.40 Å"}, "shortest_distances_of_other_pairs_Å": {"Co–Ac": 3.19, "Rb–Co": 3.54, "Rb–Ac": 3.89}, "lowest_mixture_of_other_formulas": [{"formula": "Rb2CoO3", "space_group": "Cmce", "share_of_atoms": 0.429, "formation_energy_eV_per_atom": -1.4, "structure_is_from": "Alexandria"}, {"formula": "AcCoO3", "space_group": "C2/c", "share_of_atoms": 0.357, "formation_energy_eV_per_atom": -2.548, "structure_is_by_analogy": true}, {"formula": "Ac2O2(O2)", "space_group": "C2/m", "share_of_atoms": 0.214, "formation_energy_eV_per_atom": -3.186, "structure_is_by_analogy": true}], "energy_above_that_mixture_meV_per_atom": 91}, "notes_on_the_results": {"notes": ["Through its 4 O, Co shares edges with 4 Ac. Through its 8 O, Ac shares edges with 4 Co and 4 Ac, and corners with 2 Ac. That count leaves out Rb.", "Occupations of the d shells' natural orbitals, out of 1 for each spin, with U = 2.3 eV on Co: Co, majority 1.00 × 2, 0.99 × 3 and minority 0.45 × 2, 0.41, 0.32, 0.31."]}, "run_times": {"relaxation_and_ground_state": ["The learned potential PET-OMat, first guess at the structure, which DFT may not use (14 atoms): 7 s on 4 vCPUs (AMD EPYC).", "r²SCAN+U single point, 13 runs: from 19 s (14 atoms, 24 k-points, light settings) to 1.9 min (14 atoms, 36 k-points, spin-polarised) on 4 vCPUs (Intel Xeon), summing to 9.4 min.", "r²SCAN+U single point, 4 runs (spin-polarised): from 10 s (28 atoms, 12 k-points, light settings) to 86 s (28 atoms, 80 k-points) on 16 vCPUs (Intel Xeon), summing to 2.5 min.", "r²SCAN+U relaxation, 2 runs (14 atoms, 36 k-points, spin-polarised): 99 s (10 steps) and 2.3 min (11 steps) on 16 vCPUs (Intel Xeon).", "r²SCAN+U search for the lowest filling of the orbitals (14 atoms, 12 k-points, spin-polarised, light settings): 92 s on 4 vCPUs (Intel Xeon).", "r²SCAN+U single point with band energies, 3 runs (28 atoms, spin-polarised): from 42 s (12 k-points, bands at 15 k-points) to 3.7 min (80 k-points, bands at 110 k-points) on 16 vCPUs (Intel Xeon), summing to 7.2 min.", "r²SCAN+U+SOC single point with band energies (28 atoms, 12 k-points, bands at 15 k-points): 4.9 min on 16 vCPUs (Intel Xeon).", "Together these used 5.7 vCPU-hours."]}}